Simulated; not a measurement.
{"formula": "Li2MnSnS4", "space_group": "Pna2_1", "property": "relaxed structure and formation energy", "method": {"name": "r²SCAN", "program": "dft", "known_error": "On compounds other than oxides and halides in our tests, it missed measured formation enthalpies by 0.06 eV per atom and volumes by 1.6% on average. Its competing phases and elements may have used any of our builds. Put on one zero, their energies agreed within 0.13 meV per atom in nine of ten, but about one magnetic run in fifty ended in another state."}, "notes": ["A learned potential took the relaxation's first steps, and DFT finished it. No distortion of lower symmetry was looked for, except any that an order of spins or orbitals brings, so the crystal may be unstable against one.", "The values with spin–orbit coupling rest on a further run, with no atom moved and the spins started along c. All the others leave it out.", "The hull is built from a list of measured and predicted phases of these elements, in the same method. Most of those were relaxed by a learned potential and then loosely by DFT, which in a few left the potential's cell as it was.", "In our tests the cohesive energies of 22 transition metals missed by 0.4 eV per atom on average, and a compound carries its elements' errors in proportion.", "A label such as Li1 counts that element's sites, in the structure's order.", "r²SCAN can choose the wrong magnetic order, or give one to a crystal that really has none."], "caution": "Some of these results are doubtful; see the notes after them.", "values": {"formation_energy_eV_per_atom": -1.083, "energy_above_hull_meV_per_atom": 0, "cohesive_energy_eV_per_atom": 3.77, "band_gap_eV": 2.24, "gap_is_direct": false, "least_direct_gap_eV": 2.27, "density_g_per_cm3": 2.97, "volume_Å3_per_atom": 22.1, "magnetic_order": "antiferromagnetic", "kind_of_order_is_decided_in_this_method": true, "net_moment_μB_per_formula_unit": 0.0, "formation_energy_with_spin_orbit_eV_per_atom": -1.082, "band_gap_with_spin_orbit_eV": 2.24, "dimensions_of_bonding": 3, "is_polar": true, "nearest_neighbours_Å": {"Sn–S": 2.4, "Mn–S": 2.41, "Li–S": 2.42}, "neighbours": {"Li1": "4 S at 2.45 to 2.48 Å [LiS₄ tetrahedron]", "Li2": "4 S (1 at 2.42, 2 at 2.44 and 1 at 2.45 Å) [LiS₄ tetrahedron]", "Mn": "4 S (1 at 2.41 and 3 at 2.42 Å) [MnS₄ tetrahedron]", "Sn": "4 S (2 at 2.40 and 2 at 2.41 Å) [SnS₄ tetrahedron]", "S1, S2, S3 and S4": "1 Sn at 2.40 to 2.41 Å, 1 Mn at 2.41 to 2.42 Å and 2 Li at 2.42 to 2.48 Å"}, "shortest_distances_of_other_pairs_Å": {"Li–Li": 3.89, "Li–Sn": 3.92, "Mn–Sn": 3.93, "Li–Mn": 3.94}, "lowest_mixture_of_other_formulas": [{"formula": "Li2SnS3", "space_group": "Cc", "share_of_atoms": 0.75, "formation_energy_eV_per_atom": -1.052, "structure_is_by_analogy": true}, {"formula": "MnS", "space_group": "F-43m", "share_of_atoms": 0.25, "formation_energy_eV_per_atom": -1.12, "structure_is_from": "the Materials Project"}], "energy_above_that_mixture_meV_per_atom": -14}, "measured": ["Measured: density 2.981 g/cm³ (α, orthorhombic, calculated from X-ray cell).", "Measured: density 2.981 g/cm³ (α, orthorhombic, X-ray density)."], "structure": {"cell": {"a": 13.689, "b": 8.01, "c": 6.45}, "sites": [["Li", "4a", 0.0803, 0.2467, 0], ["Li", "4a", 0.1648, 0.9977, 0.4978], ["Mn", "4a", 0.1657, 0.4935, 0.4969], ["Sn", "4a", 0.0852, 0.7441, 0.9961], ["S", "4a", 0.0804, 0.2478, 0.6189], ["S", "4a", 0.0887, 0.7439, 0.6226], ["S", "4a", 0.1669, 0.4983, 0.1215], ["S", "4a", 0.1668, 0.9916, 0.1184]], "relaxed_in": "r²SCAN", "before_relaxation": {"source": "a calculated one from the Materials Project", "space_group": "Pna2_1", "cell": {"a": 13.665, "b": 7.976, "c": 6.424}, "sites": [["Li", "4a", 0.0796, 0.2453, 0], ["Li", "4a", 0.1646, 0.9994, 0.498], ["Mn", "4a", 0.1657, 0.4929, 0.4954], ["Sn", "4a", 0.0858, 0.7436, 0.9948], ["S", "4a", 0.08, 0.2484, 0.6189], ["S", "4a", 0.0892, 0.7444, 0.6199], ["S", "4a", 0.1673, 0.4965, 0.1203], ["S", "4a", 0.1673, 0.9919, 0.1183]]}}, "notes_on_the_results": {"notes": ["Through its 4 S, each Li shares corners with 4 Li (Li–S–Li 106 to 110°), 4 Mn and 4 Sn. Through its 4 S, Mn shares corners with 8 Li and 4 Sn. Through its 4 S, Sn shares corners with 8 Li and 4 Mn.", "The formation energy is relative to bcc Li, antiferromagnetic δ-Mn (lower in r²SCAN than its usual form), grey Sn and orthorhombic S₈.", "The Li₂SnS₃ in the mixture lies 8 meV per atom below a measured form, which is in space group C2/c (COD 4002128).", "The MnS in the mixture lies 45 meV per atom below its usual form, which is in space group Fm-3m (COD 9008675).", "Another structure of this formula, one from the Materials Project in space group Pc, is level with the crystal, and has nearly the same volume.", "The relaxed crystal is itself among the listed phases, one from the Materials Project, and the Materials Project or the COD lists a sample in its space group.", "The band gap is indirect, from Γ to a point near k = (0, 0, 0.43). The least direct gap lies at Γ. Here k is in the reciprocal axes of the conventional cell.", "Without a U, the gap in r²SCAN of a compound with moments on an open d shell can be several times too narrow."]}, "run_times": {"relaxation_and_ground_state": ["The learned potential PET-OMat, first guess at the structure, which DFT may not use (32 atoms): 10 s on 4 vCPUs (AMD EPYC).", "r²SCAN single point, 15 runs (spin-polarised): from 11 s (32 atoms, 18 k-points, light settings) to 53 s (32 atoms, 60 k-points) on 16 vCPUs (AMD EPYC), summing to 5.5 min.", "r²SCAN relaxation (32 atoms, 18 k-points, spin-polarised, 5 steps): 29 s on 16 vCPUs (AMD EPYC).", "r²SCAN single point with band energies, 3 runs (32 atoms, spin-polarised): from 19 s (12 k-points, bands at 12 k-points) to 2.2 min (60 k-points, bands at 103 k-points) on 16 vCPUs (AMD EPYC), summing to 3.4 min.", "r²SCAN+SOC single point with band energies (32 atoms, 12 k-points, bands at 12 k-points): 32 s on 16 vCPUs (AMD EPYC).", "Together these used 2.6 vCPU-hours."]}}